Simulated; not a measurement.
{"formula": "MoSi2", "space_group": "I4/mmm", "property": "the elastic constants, and the bulk, shear and Young's moduli", "method": {"name": "small strains, starting from the crystal as relaxed in PBE+D3", "program": "our DFT code", "run_in": "PBE+D3", "as_run": ["Our DFT code strained the relaxed crystal, in PBE+D3."], "in_general": "The cell is strained slightly along each independent direction, its atoms are relaxed, and the elastic constants are read from the stresses, in the ground state's own method and magnetic order. The moduli are Hill's means for a dense polycrystal at 0 K. They say how a perfect crystal gives at first, and nothing of when it yields or breaks. Our DFT code, VASP or ABINIT gives the forces and stresses, and our own scripts fit the constants to them. Outside our DFT code they also relax the atoms, and they correct VASP's stress for its cutoff."}, "notes": ["Our DFT code strained the relaxed crystal, in PBE+D3."], "structure": {"cell": {"a": 3.179, "c": 7.795}, "sites": [["Mo", "2a", 0, 0, 0], ["Si", "4e", 0, 0, 0.3347]], "relaxed_in": "PBE+D3", "starting_structure": "a measured one from the Crystallography Open Database"}, "values": {"bulk_modulus_in_GPa": 223, "shear_modulus_in_GPa": 196, "Young's_modulus_in_GPa": 455}, "notes_on_the_results": {"notes": ["Elastic constants in GPa (atoms relaxed under strains of about 2%, x along a and y in the plane of a and b): C₁₁ = 422, C₁₂ = 124, C₁₃ = 96.1, C₃₃ = 541, C₄₄ = 212, C₆₆ = 210.", "A polycrystal, by Hill's mean: bulk modulus 223 GPa, shear modulus 196 GPa, Young's modulus 455 GPa, Poisson's ratio 0.16."]}, "run_times": {"this_calculation": ["Our DFT code, PBE+D3 relaxation in a fixed cell for the elastic constants, 4 runs (3 atoms, 23×23×23 k-mesh, 3 steps): 14 to 38 s each on 16 vCPUs (AMD EPYC), summing to 84 s."]}}